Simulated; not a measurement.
{"material": "A free film of polar orthorhombic (Pca2₁) HfO2 with (010) faces, 6 layers of cations thick, at its crystal's own lattice, with 2 × (O replaced by NH) on each face of the cell", "series": ["A free film of polar orthorhombic (Pca2₁) HfO2 with (010) faces, 6 layers of cations thick, at its crystal's own lattice, with both faces ended alike. What changes is the ending.", "A free film of HfO2 with faces that come from the fluorite cube's {100}, 6 layers of cations thick, at its crystal's own lattice, with 2 × (O replaced by NH) on each face of the cell. What changes is the phase and its face.", "A free film of polar orthorhombic (Pca2₁) HfO2 with (010) faces, 6 layers of cations thick, at its crystal's own lattice, with n × (O replaced by NH) on each face of the cell. What changes is the number n.", "A free film of a compound in the phase polar orthorhombic (Pca2₁) with (010) faces, 6 layers of cations thick, at its crystal's own lattice, with 2 × (O replaced by NH) on each face of the cell. What changes is the compound."], "method": "Plane-wave PAW DFT in VASP 6.6.1, with static nuclei and a 600 eV cutoff, on a neutral periodic film of Hf12O20N4H4 with 14 Å of vacuum and a dipole correction. It was cut from the crystal's r²SCAN+rVV10 structure (indexed on a cell of 5.225, 5.015 and 5.038 Å at 90.0°, 90.0° and 90.0°), with a face of 5.038 × 5.225 Å at 90.0°. Energies are on a 2×2 k-mesh that is shifted off Γ. Levels are on a 2×2 one with Γ, which can miss a band's edge, and so are HSE06's energies, as differences from r²SCAN+rVV10's. One-shot HSE06 is HSE06's energy and levels on r²SCAN+rVV10's orbitals, without self-consistency. There is no vibrational energy, substrate or electrode. The learned potential PET-MAD, with an electrostatic term of ours, relaxed 815 arrangements of a face on 2 cuts of the crystal, with the inside held, and then 64 whole films. It also relaxed 10 starts made from the forms that like films take at another thickness or strain, in a smaller cell or in a like compound. This film comes from such a start. With steps from PET-MAD, r²SCAN+rVV10 relaxed 8 structures, and this is the lowest that keeps the phase. The others ended +0.00, +0.09, +0.11, +0.21, +0.34, +0.34 and +0.46 eV from it. No larger cell was searched, and no other phase unless this film or a like one fell into it. Every atom was free, with no symmetry. The other functionals' values are single points on that structure and on its crystal's. By our own marks, a film keeps its phase if at most a twentieth of its middle layers' bonds break, as few are new, and as vectors they lie within 0.35 Å of the crystal's on average. A bond that moves by over 1.2 Å counts as broken.", "known_errors": ["We have no measured energy for this sort of ending.", "The crystals' ionisation energies in HSE06, one-shot or self-consistent, against 9 from photoemission on oxides and GaN: 7% off on average (our mark is 10%), and 3 are too large in size; the changes between them are 71% off (mark 50%), and 24 of 27 go the right way. This missed our marks.", "A search with twice the effort, from another seed, found a lower form, by over 0.02 J/m², in 3 of 34 films with an ending or moved ions that keep their phase. The largest gain was 0.09 J/m², or 8% of their mean surface energy.", "The records give the forms so found, but a film with no such start may have missed as much.", "With hydrogen on the faces, the levels depend on which of several nearly tied arrangements is lowest. In 33 of our first 94 watered films with several forms, those within 0.1 eV of each other differed by over 0.5 eV in the vacuum's step, and by up to 1.9 eV, or 30% of an ionisation energy.", "In PBEsol, Quantum ESPRESSO's energies for each area differ from VASP's by 1.1% on average, in 82 of our bare films.", "On average over the 348 of our bare HfO2 films that had both, one-shot HSE06 differs from self-consistent HSE06 by 0.3% in the energy for each area, +0.05 eV (+0.6%) in the ionisation energy and +0.13 eV (+2.5%) in the gap.", "Another code, our DFT code, with its own PAW files, puts the polar, antipolar and tetragonal crystals' r²SCAN+rVV10 energies over the monoclinic's within 2.1 meV per cation of VASP's, and within 3.5%."], "doubts": ["Some of these results are doubtful; see the notes after them."], "thickness_at_the_crystal's_density_nm": 1.5, "r²SCAN+rVV10_phase": "Of the 40 bonds that its middle has as cut, it has broken 0, and it has made 0 new. As vectors they lie 0.06 Å from the crystal's. The coordination there is 6.9. So it keeps its phase.", "energies": {"about": "The film's energy over that of its crystal and the gases, for the area of its two faces, so it's their mean. The cell takes up 4 NH3 and gives off 4 H2O, as free molecules at 0 K.", "surface_energy_J_per_m2": {"r²SCAN+rVV10": 3.415, "r²SCAN": 3.202, "PBEsol": 2.846, "LDA": 3.026, "one-shot HSE06": 2.916, "HSE06": 2.907, "spread_as_percent_of_the_main_value": 17}, "the_compound's_usual_phase": "monoclinic (P2₁/c)", "the_film's_energy_over_that_phase's_crystal_and_the_gases_meV_per_cation": {"r²SCAN+rVV10": 980.0, "r²SCAN": 938.5, "PBEsol": 839.4, "LDA": 877.1, "one-shot HSE06": 870.3, "HSE06": 868.5}, "its_own_crystal's_part_of_that_meV_per_cation": {"r²SCAN+rVV10": 44.8, "r²SCAN": 61.7, "PBEsol": 60.0, "LDA": 48.6, "one-shot HSE06": 71.9, "HSE06": 72.4}, "coverage": "7.60 × (O replaced by NH) per nm²", "energy_of_the_change_from_the_bare_film_eV": {"for": "each (O replaced by NH)", "r²SCAN+rVV10": 0.892, "r²SCAN": 0.922, "PBEsol": 0.765, "LDA": 0.735, "one-shot HSE06": 0.807, "HSE06": 0.804, "methods_agree_on_the_sign": "yes"}}, "r²SCAN+rVV10_stress": {"about": "The film's stress beyond its crystal's, as the mean of its two faces. It's positive where a face would shrink, and x is along the cell's first axis.", "surface_stress_N_per_m": {"xx": -6.05, "yy": -0.76, "xy": 0.71}}, "r²SCAN+rVV10_polarisation": {"cations'_mean_shift_against_the_anions_along_x_y_and_the_normal_A": {"in_the_crystal": [-0.287, 0.0, 0.0], "in_the_film's_middle": [-0.308, 0.006, 0.0]}, "about_that_shift": "The film's is the crystal's, plus the mean change in each middle cation's offset from the centre of the 8 anions that are its nearest in the unstrained crystal.", "that_shift_in_the_middle_along_the_crystal's_as_percent_of_it": 107}, "levels_eV": {"the_top's_vacuum_over_the_bottom's": {"r²SCAN+rVV10": -0.02, "r²SCAN": -0.02, "PBEsol": -0.02, "LDA": -0.02, "HSE06": -0.02}, "about_the_edges": "Against the vacuum beside each face. The film's own edges are its last filled and first empty levels, wherever in the film they lie. The crystal's edges are those of the bulk, placed by the mean potential at the middle layers' cations, so they leave out surface states and confinement.", "the_film's_own_edges": {"r²SCAN+rVV10": {"top": {"ionisation_energy": 5.57, "electron_affinity": 1.9}, "bottom": {"ionisation_energy": 5.59, "electron_affinity": 1.92}, "gap": 3.67}, "one-shot HSE06": {"top": {"ionisation_energy": 6.2, "electron_affinity": 1.55}, "bottom": {"ionisation_energy": 6.21, "electron_affinity": 1.57}, "gap": 4.64}, "HSE06": {"top": {"ionisation_energy": 6.15, "electron_affinity": 1.58}, "bottom": {"ionisation_energy": 6.17, "electron_affinity": 1.6}, "gap": 4.57}}, "the_crystal's_edges": {"r²SCAN+rVV10": {"top": {"ionisation_energy": 6.22, "electron_affinity": 1.22}, "bottom": {"ionisation_energy": 6.24, "electron_affinity": 1.23}, "gap": 5.01}, "one-shot HSE06": {"top": {"ionisation_energy": 6.98, "electron_affinity": 0.71}, "bottom": {"ionisation_energy": 7.0, "electron_affinity": 0.72}, "gap": 6.27}, "HSE06": {"top": {"ionisation_energy": 6.9, "electron_affinity": 0.72}, "bottom": {"ionisation_energy": 6.92, "electron_affinity": 0.74}, "gap": 6.18}}, "change_in_the_crystal's_ionisation_energy_from_the_bare_film_as_the_faces'_mean": {"r²SCAN+rVV10": -1.62, "one-shot HSE06": -1.62, "HSE06": -1.69, "methods_agree_on_the_sign": "yes"}}, "r²SCAN+rVV10_structure": {"about": "Coordinations are Hoppe's effective ones, with their weighted bond lengths. An anion's charge is Bader's, with its hydrogens'. A face's anions are those down to 1.2 Å under its outer layer of cations.", "space_group_within_0.05_A": "Pc", "its_cut_leaves_two_like_faces": true, "the_crystal": {"coordination": 6.8, "bond_A": 2.131, "bader_charge_e": 2.66, "anions": ["4 O on 3 cations at 2.10 Å, -1.32 e", "4 O on 4 cations at 2.17 Å, -1.34 e"]}, "layers_of_cations_from_the_top": {"coordination": [5.7, 6.7, 6.9, 6.9, 6.7, 5.7], "bond_A": [2.095, 2.137, 2.135, 2.135, 2.137, 2.095], "bader_charge_e": [2.49, 2.61, 2.66, 2.66, 2.61, 2.49]}, "spacings_between_them_A": [2.17, 2.682, 2.314, 2.682, 2.17], "their_changes_from_the_crystal's_percent": [-6.8, -0.2, -0.6, -0.2, -6.8], "each_face's_anions_and_any_foreign_ones_inside": {"top": ["1 NH2 on 2 cations at 2.26 Å, -0.61 e", "1 O on 2 cations at 2.00 Å, -1.28 e", "2 O on 4 cations at 2.20 Å, -1.37 e"], "bottom": ["1 NH2 on 2 cations at 2.26 Å, -0.61 e", "1 O on 2 cations at 1.99 Å, -1.28 e", "2 O on 4 cations at 2.20 Å, -1.37 e"], "inside": ["2 N on 4 cations at 2.09 Å, -1.63 e"]}, "cell_A": [[5.038, 0.0, 0.0], [0.0, 5.225, 0.0], [0.0, 0.0, 30.4]], "fractional_positions": {"H": "0.1054 0.7969 0.7700; 0.8163 0.6502 0.7656; 0.8218 0.1567 0.2335; 0.1124 0.3023 0.2300", "N": "0.9723 0.7219 0.7486; 0.9979 0.7566 0.6571; 0.9982 0.2567 0.3425; 0.9763 0.2280 0.2510", "O": "0.4678 0.7904 0.7353; 0.0031 0.2459 0.6770; 0.5035 0.2687 0.6739; 0.4989 0.7519 0.6525; 0.6305 0.1265 0.5957; 0.1272 0.3749 0.5954; 0.1322 0.8768 0.5687; 0.6320 0.6261 0.5684; 0.0055 0.2421 0.5072; 0.5051 0.2626 0.5071; 0.5051 0.7626 0.4925; 0.0055 0.7421 0.4924; 0.6323 0.1260 0.4312; 0.1325 0.3768 0.4310; 0.1274 0.8749 0.4042; 0.6308 0.6264 0.4039; 0.4989 0.2517 0.3472; 0.5039 0.7680 0.3257; 0.0038 0.7462 0.3225; 0.4724 0.2856 0.2642", "Hf": "0.2455 0.5615 0.6977; 0.7426 0.9519 0.6972; 0.2459 0.0399 0.6264; 0.7578 0.4697 0.6257; 0.7564 0.9685 0.5381; 0.2570 0.5374 0.5377; 0.2571 0.0374 0.4620; 0.7565 0.4684 0.4616; 0.7582 0.9697 0.3739; 0.2462 0.5398 0.3732; 0.7435 0.4519 0.3024; 0.2464 0.0614 0.3019"}}, "notes_on_the_results": {"doubts": ["The bare film that its change counts from is only metastable, 0.44 J/m² over one that has left the phase, in r²SCAN+rVV10."]}, "run_times": ["a crystal's r²SCAN+rVV10 relaxation in VASP, with steps from PET-MAD (12 atoms): 430 s on 8 vCPUs (AMD EPYC).", "a search of the faces with the learned potential PET-MAD, 7 runs (36 to 40 atoms): 121 to 389 s each on 16 vCPUs (AMD EPYC, Intel Xeon).", "a film's r²SCAN+rVV10 relaxation in VASP, with steps from PET-MAD, 18 runs (36 to 40 atoms): 280 to 1,579 s each on 16 vCPUs (AMD EPYC, Intel Xeon).", "relaxations with the learned potential PET-MAD, 10 runs (36 to 40 atoms): 20 to 92 s each on 8 vCPUs (AMD EPYC, Intel Xeon).", "a film's single points in VASP, in r²SCAN+rVV10, r²SCAN, PBEsol and the LDA, with Bader's charges by critic2, 2 runs (36 to 40 atoms): 494 to 502 s each on 16 vCPUs (AMD EPYC).", "a film's one-shot HSE06 single point in VASP, after one in r²SCAN+rVV10, 2 runs (36 to 40 atoms): 327 to 344 s each on 16 vCPUs (AMD EPYC, Intel Xeon).", "a film's HSE06 single point in VASP, after one in r²SCAN+rVV10, 2 runs (36 to 40 atoms): 1,395 to 1,907 s each on 32 vCPUs (AMD EPYC, Intel Xeon).", "a crystal's single points in VASP, in r²SCAN+rVV10, r²SCAN, PBEsol and the LDA, with Bader's charges by critic2, 2 runs (12 atoms): 212 to 257 s each on 8 vCPUs (AMD EPYC).", "a crystal's one-shot HSE06 single point in VASP, after one in r²SCAN+rVV10, 3 runs (12 atoms): 124 to 157 s each on 8 vCPUs (AMD EPYC).", "a crystal's HSE06 single point in VASP, after one in r²SCAN+rVV10 (12 atoms): 361 s on 16 vCPUs (AMD EPYC).", "a crystal's HSE06 single point in VASP, after one in r²SCAN+rVV10, 2 runs (12 atoms): 583 to 599 s each on 32 vCPUs (AMD EPYC).", "a crystal's r²SCAN+rVV10 relaxation in VASP, with steps from PET-MAD (12 atoms): 473 s on 16 vCPUs (AMD EPYC).", "a crystal's single points in VASP, in r²SCAN+rVV10, r²SCAN, PBEsol and the LDA, with Bader's charges by critic2 (12 atoms): 176 s on 16 vCPUs (AMD EPYC).", "a film's r²SCAN+rVV10 single point in VASP, as a triplet (36 atoms): 1,358 s on 16 vCPUs (AMD EPYC).", "a molecule's r²SCAN+rVV10 relaxation in VASP, and its single points in the other functionals, 2 runs (3 to 4 atoms): 344 to 457 s each on 16 vCPUs (AMD EPYC, Intel Xeon)."]}